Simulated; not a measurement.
{"formula": "VS2", "space_group": "P6_3mc", "property": "Bader charges", "method": {"name": "r²SCAN+rVV10, with Bader's analysis of the density", "program": "our DFT code", "known_error": "In our tests on over 100 crystals, our DFT code's and VASP's mean charges of an element differed by 0.01 e in the median, and by about 0.3 e at most, in perchlorates, where our DFT code's match a calculation with all the electrons."}, "notes": ["A Bader charge is not an oxidation state: in a salt it's usually smaller, and in an alloy it also counts how the atoms share the space.", "Our own script averages the atoms' charges, and gives any maximum of the density on a bond between two like atoms of a non-metal or metalloid to those atoms.", "Electrons between the atoms, as in an electride, count as an atom's unless the density has a maximum there.", "The remaining notes are on the crystal's structure and ground state.", "r²SCAN+rVV10 can give a metal moments that are too large, or that the real one lacks, and can choose the wrong order."], "caution": "The crystal's structure or ground state is in some doubt; see the notes after the results.", "values": {"mean_charges_e": {"V": 1.58, "S": -0.79}, "mean_basin_volumes_Å3": {"V": 8.6, "S": 22.5}}, "structure": {"cell": {"a": 3.253, "c": 11.69}, "sites": [["V", "2b", "1/3", "2/3", 0], ["S", "2a", 0, 0, 0.122], ["S", "2b", "1/3", "2/3", 0.3783]], "relaxed_in": "r²SCAN+rVV10", "starting_structure": "a calculated one from the Alexandria database"}, "ground_state": {"method": "r²SCAN+rVV10", "program": "our DFT code", "energy_above_hull_meV_per_atom": 30, "magnetic_order": "ferromagnetic", "kind_of_order_is_decided_in_this_method": false}, "notes_on_the_results": {"notes": ["The remaining notes are on the crystal's structure and ground state.", "The crystal's relaxation began in space group Cmc2_1 with 6 atoms in the primitive cell, and ended within 0.03 Å of the higher symmetry of space group P6_3mc.", "Another structure of this formula, one from the Materials Project in space group P6_3/mmc, lies 16 meV per atom below the crystal.", "The magnetic order is undecided, since the lowest states are too close to rank with confidence.", "The V ions lie on a symmetry axis and, by a rough count from the net moment, may have their d level partly filled, and no run started from a Jahn–Teller distortion that alternates from ion to ion. So r²SCAN+rVV10 could have missed a gap that needs such a distortion, or an order of the orbitals or charges.", "The ground state's bands, in r²SCAN+rVV10, touch or overlap only slightly, and that functional can close a real gap."]}, "run_times": {"this_property": ["Our DFT code, r²SCAN+rVV10 single point with Bader charges (6 atoms, 1,024 k-points, spin-polarised): 54 s on 4 vCPUs (AMD EPYC)."]}}